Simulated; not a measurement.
{"formula": "YNiGa3", "space_group": "I-4m2", "property": "relaxed structure and formation energy", "method": {"name": "r²SCAN", "program": "dft", "known_error": "On alloys and other crystals with few anions or none in our tests, it missed measured formation enthalpies by 0.05 eV per atom and volumes by 1.5% on average. Its competing phases and elements may have used any of our builds. Put on one zero, their energies agreed within 0.13 meV per atom in nine of ten, but about one magnetic run in fifty ended in another state."}, "notes": ["A learned potential took the relaxation's first steps, and DFT finished it. No distortion of lower symmetry was looked for, except any that an order of spins or orbitals brings, so the crystal may be unstable against one.", "The hull is built from a list of measured and predicted phases of these elements, in the same method. Most of those were relaxed by a learned potential and then loosely by DFT, which in a few left the potential's cell as it was.", "In our tests the cohesive energies of 22 transition metals missed by 0.4 eV per atom on average, and a compound carries its elements' errors in proportion.", "The states at the Fermi level are averaged over about 0.1 eV.", "A label such as Ga1 counts that element's sites, in the structure's order.", "The formation energy is relative to hcp Y (ferromagnetic in r²SCAN, unlike the real metal; the moments lower that metal by about 40 meV per Y atom), ferromagnetic fcc Ni and α-Ga."], "values": {"formation_energy_eV_per_atom": -0.572, "energy_above_hull_meV_per_atom": 68, "cohesive_energy_eV_per_atom": 4.03, "band_gap_eV": 0.0, "states_at_fermi_level_per_eV_per_atom": 0.46, "unenhanced_sommerfeld_coefficient_mJ_per_K2_per_mol_of_atoms": 1.09, "density_g_per_cm3": 6.95, "volume_Å3_per_atom": 17.05, "magnetic_order": "none", "dimensions_of_bonding": 3, "is_polar": false, "nearest_neighbours_Å": {"Ga–Ga": 2.45, "Ni–Ga": 2.46, "Y–Ga": 3.1}, "neighbours": {"Y": "12 Ga (8 at 3.10 and 4 at 3.32 Å) and 4 Ni at 3.32 Å", "Ni": "8 Ga (4 at 2.46 and 4 at 2.84 Å) and 4 Y at 3.32 Å [distorted cuboctahedron]", "Ga1": "4 Ga at 2.46 Å, 4 Ni at 2.84 Å and 4 Y at 3.32 Å [distorted cuboctahedron]", "Ga2": "3 Ga (1 at 2.45 and 2 at 2.46 Å), 2 Ni at 2.46 Å and 4 Y at 3.10 Å"}, "lowest_mixture_of_other_formulas": [{"formula": "YGa2", "space_group": "P6/mmm", "share_of_atoms": 0.4, "formation_energy_eV_per_atom": -0.773, "structure_is_from": "the Materials Project"}, {"formula": "Ni2Ga3", "space_group": "P-3m1", "share_of_atoms": 0.333, "formation_energy_eV_per_atom": -0.426, "structure_is_from": "the Materials Project"}, {"formula": "YNiGa2", "space_group": "Cmmm", "share_of_atoms": 0.267, "formation_energy_eV_per_atom": -0.708, "structure_is_by_analogy": true}], "energy_above_that_mixture_meV_per_atom": 68}, "structure": {"cell": {"a": 4.02, "c": 10.553}, "sites": [["Y", "2a", 0, 0, 0], ["Ni", "2c", 0, 0.5, 0.25], ["Ga", "2d", 0, 0.5, 0.75], ["Ga", "4e", 0, 0, 0.3839]], "relaxed_in": "r²SCAN", "before_relaxation": {"source": "a guess, made by putting other elements into a known structure and scaling its cell", "space_group": "I-4m2", "cell": {"a": 4.072, "c": 10.385}, "sites": [["Y", "2a", 0, 0, 0], ["Ni", "2c", 0, 0.5, 0.25], ["Ga", "2d", 0, 0.5, 0.75], ["Ga", "4e", 0, 0, 0.3795]]}}, "notes_on_the_results": {"notes": ["Another structure of this formula, one built by analogy with a form of YNiAl₃, in space group Pnma, lies 53 meV per atom below the crystal. That structure has a formation energy of −0.625 eV per atom and 17.1 Å³ per atom, and is listed with 20 atoms in its primitive cell. On its own mesh of k-points, that structure's gap is zero in r²SCAN.", "The YNiGa₂ in the mixture lies 14 meV per atom below a measured form, which is in space group Cmcm (COD 1523101).", "No lower state came from starting with parallel or opposed spins."]}, "run_times": {"relaxation_and_ground_state": ["The learned potential PET-OMat, first guess at the structure, which DFT may not use (5 atoms): 11 s on 4 vCPUs (AMD EPYC).", "r²SCAN single point, 10 runs: from 7 s (5 atoms, 400 k-points, light settings) to 23 s (10 atoms, 196 k-points, spin-polarised, light settings) on 4 vCPUs, summing to 2.4 min.", "r²SCAN single point (10 atoms, 288 k-points, spin-polarised, light settings): 12 s on 16 vCPUs (AMD EPYC).", "r²SCAN relaxation (5 atoms, 512 k-points, 5 steps): 27 s on 4 vCPUs (Intel Xeon).", "r²SCAN single point with band energies (5 atoms, 512 k-points, bands at 210 k-points): 26 s on 4 vCPUs (Intel Xeon).", "Together these used 17 vCPU-minutes."]}}